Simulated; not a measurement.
{"formula": "YCuSeS", "space_group": "P3m1", "property": "Seebeck coefficient against doping and temperature", "of": {"carriers": "holes"}, "method": {"name": "Boltzmann equation at a constant relaxation time, on HSE06's bands with spin–orbit coupling", "program": "The DFT code and BoltzTraP2 26.3.1", "known_error": "In our only tests with gaps over 1 eV in r²SCAN, on three oxides and TiCoSb, whose gaps reach 2.2 eV, it fell short of all 14 measured coefficients, typically by a third. Our tests had bands that were fitted to HSE06's levels at fewer k-points."}, "notes": ["Each mass is that of one parabolic band with as many holes and the same conductivity or Seebeck coefficient.", "The values without an axis are for grains of all orientations side by side.", "While one sign of carrier conducts, the coefficient depends on how the relaxation time changes with energy, and not on its length. The second set of values has scattering in proportion to the density of states, which in doped crystals missed measurements by more, nearly always falling short, and sometimes had the wrong sign.", "Doping only moves the Fermi level in the static crystal's bands, which is crude at 10²¹ per cm³. Phonon drag and polarons are left out, and whether the crystal can be so doped or so heated isn't calculated.", "The remaining notes are on the crystal's structure and ground state.", "r²SCAN puts Cu's and Ag's filled d levels too high, so such a compound's gap is typically 0.6 to 1.1 eV too narrow, and can close."], "values": {"net_doping_per_cm3": [1e+18, 1e+19, 1e+20, 1e+21], "seebeck_coefficient_microvolt_per_K": {"300 K": [502, 306, 132, 50], "600 K": [606, 409, 222, 93], "900 K": [675, 477, 285, 130]}, "seebeck_coefficient_with_scattering_by_density_of_states_microvolt_per_K": {"300 K": [449, 254, 86, 25], "600 K": [538, 341, 156, 46], "900 K": [596, 399, 209, 70]}, "seebeck_coefficient_by_axis_microvolt_per_K": {"a": {"300 K": [511, 314, 136, 53], "600 K": [613, 415, 228, 98], "900 K": [683, 485, 293, 136]}, "c": {"300 K": [489, 294, 127, 44], "600 K": [595, 398, 213, 82], "900 K": [661, 464, 272, 116]}}, "conductivity_over_relaxation_time_1e18_per_ohm_m_s": {"300 K": [0.036, 0.36, 3.6, 33], "600 K": [0.035, 0.35, 3.5, 33], "900 K": [0.034, 0.34, 3.4, 32]}, "conductivity_over_relaxation_time_by_axis_1e18_per_ohm_m_s": {"a": {"300 K": [0.032, 0.32, 3.3, 32], "600 K": [0.032, 0.33, 3.3, 32], "900 K": [0.032, 0.32, 3.2, 32]}, "c": {"300 K": [0.046, 0.45, 4.2, 34], "600 K": [0.041, 0.41, 3.9, 33], "900 K": [0.037, 0.37, 3.6, 31]}}, "fermi_level_below_the_valence_band_top_eV": {"300 K": [-0.08, -0.02, 0.06, 0.28], "600 K": [-0.23, -0.11, 0.03, 0.27], "900 K": [-0.4, -0.22, -0.03, 0.24]}, "conductivity_mass_in_electron_masses": {"300 K": [0.77, 0.77, 0.78, 0.86], "600 K": [0.8, 0.8, 0.81, 0.87], "900 K": [0.83, 0.83, 0.84, 0.88]}, "seebeck_mass_in_electron_masses": {"300 K": [1.1, 1.1, 1.1, 1.7], "600 K": [1.2, 1.2, 1.3, 1.6], "900 K": [1.4, 1.4, 1.4, 1.7]}, "highest_power_factor_over_relaxation_time_1e10_W_per_m_K2_s": {"300 K": 8.0, "600 K": 28, "900 K": 54}, "doping_at_that_power_factor_per_cm3": {"300 K": 1e+21, "600 K": 1e+21, "900 K": 1e+21}, "seebeck_coefficient_at_that_power_factor_microvolt_per_K": {"300 K": 50, "600 K": 93, "900 K": 130}, "with_a_coefficient_of_at_least_100_microvolt_per_K": {"highest_power_factor_over_relaxation_time_1e10_W_per_m_K2_s": {"300 K": 6.4, "600 K": 27}, "doping_at_that_power_factor_per_cm3": {"300 K": 1e+20, "600 K": 8e+20}, "seebeck_coefficient_at_that_power_factor_microvolt_per_K": {"300 K": 112, "600 K": 101}}, "gap_of_these_bands_eV": 2.14}, "structure": {"cell": {"a": 4.033, "c": 6.194}, "sites": [["Y", "1a", 0, 0, 0], ["Cu", "1b", "1/3", "2/3", 0.413], ["Se", "1c", "2/3", "1/3", 0.2867], ["S", "1b", "1/3", "2/3", 0.7812]], "relaxed_in": "r²SCAN", "starting_structure": "a calculated one, made by putting other elements into a structure from the Materials Project or the Crystallography Open Database and relaxing it with the learned potential PET-OMat"}, "ground_state": {"method": "r²SCAN", "program": "dft", "energy_above_hull_meV_per_atom": 3, "magnetic_order": "none"}, "notes_on_the_results": {"notes": ["HSE06's levels were calculated at every k-point. A rough fit to them, from r²SCAN's bands, served only to choose the first of those k-points.", "The bands have a gap of 2.14 eV, against a gap of 1.45 eV in r²SCAN with spin–orbit coupling.", "Within 0.3 eV of their top, the valence bands have maxima at Γ (one valley, shared by 2 bands) and at Γ (one valley, 0.19 eV lower).", "The sums count the calculated bands' states within 1.2 eV of the band edges, with BoltzTraP2's limit on the Fermi function's argument (fd._FD_XMAX) set to 60. For the second set, our script finds the mean squared velocity at each energy in bins of 0.005 meV, on up to eight randomly shifted k-meshes.", "BoltzTraP2 interpolated the bands from 492 k-points that symmetry leaves distinct, and misses further points near the edges by about 2 meV. As a check, the sums were repeated with those further points in the interpolation, with other random shifts. That changes the given tables of Seebeck coefficients and conductivities by 2% or less, with a coefficient's size taken as at least 86 μV/K and at most 500.", "The highest power factor is sought among the dopings of 10¹⁷ to 10²¹ per cm³ that give the coefficient the carriers' own sign, and leave the Fermi level within 0.5 eV of the gap. At 300, 600 and 900 K it is still rising at one of those limits. At 300 and 600 K its coefficient is under 100 μV/K in size, so the carriers' own conduction of heat would leave a poor thermoelectric."]}, "run_times": {"this_property": ["r²SCAN+SOC single point with band energies, 5 runs (4 atoms, 144 k-points): from 9 s (bands at 3 k-points) to 20 s (bands at 54 k-points) on 4 vCPUs (AMD EPYC), summing to 67 s.", "r²SCAN+SOC single point with band energies, 3 runs (4 atoms, 144 k-points): from 12 s (bands at 129 k-points) to 22 s (bands at 218 k-points) on 16 vCPUs (AMD EPYC), summing to 47 s.", "Gaussian-process model of a hybrid's correction to the bands, 4 runs: 2 s each on 4 vCPUs (AMD EPYC), summing to 8 s.", "HSE06+SOC single point with band energies, 3 runs (4 atoms, 100 k-points, light settings): from 80 s to 2.2 min (both of those: bands at 18 k-points) on 16 vCPUs (AMD EPYC), summing to 5.0 min.", "HSE06+SOC single point with band energies, 4 runs (4 atoms, 100 k-points, light settings): from 3.9 min (bands at 16 k-points) to 12 min (bands at 178 k-points) on 16 vCPUs (Intel Xeon), summing to 34 min.", "BoltzTraP2, band interpolation and Boltzmann transport, 2 runs (4 atoms, 12 bands): 66 s (532 irreducible k-points) and 67 s (492 irreducible k-points) on 4 vCPUs (AMD EPYC).", "BoltzTraP2, band interpolation and search for valleys (4 atoms, 12 bands, 492 irreducible k-points): 38 s on 4 vCPUs (AMD EPYC).", "Together these used 11 vCPU-hours."]}}